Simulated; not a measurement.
{"formula": "K2AuPuO6", "space_group": "I4/mmm", "property": "orbital make-up of the electronic states", "method": {"name": "r²SCAN+U (U = 1 eV on Pu), with Löwdin's projections of the states", "program": "dft", "known_error": "We haven't tested it with a U on an f shell, and without a U another choice of orbitals often changes a share by 10 to 60% of itself, and typically moves a centre by 0.1 eV, or by 0.3 for an early metal's d and 0.7 for a metal's p."}, "notes": ["The DFT code projects the states on free atoms' orbitals, made orthogonal by Löwdin's method, and our own script averages over energy, so counts and shares are approximate.", "A shell's centre is the mean energy of the middle 80% of its filled states, over all its element's atoms, and its marks are the means around their 10% and 90% points. Its count includes its share of the bonds, so a formally empty shell has one too.", "What a shell has below the lowest energy that is counted, as in the 2s bands of N, O and F, is left out, so its count can be short.", "Energies are from the valence-band top, and states are counted down to −12 eV, or −17 for K 3p. A shell may have gaps between its marks, so its centre is a mean and needn't be a level. Weight in a distant band can pull a mark far out, and the centre too.", "The U lowers the filled states of the shell that it acts on and raises the empty ones, so these figures depend on its size.", "In reality the 5f states of Pu are much changed by spin–orbit coupling and by correlation, which are left out, so their figures are only a rough guide.", "The shares of the highest filled and the lowest empty state are means over any states that are degenerate with them. Those within 0.3 eV can differ, since a flatter band nearby can outweigh that state.", "The rest of the states lies in shells that aren't named, such as most elements' outer s, or in no orbital, as between the atoms. Most metals' empty p shells aren't projected on, so their neighbours' counts and shares take in part of that weight.", "The d shell of Pu is wide enough to take in part of the neighbours' states, so its weight in the filled states can be too high.", "These states are calculated without spin–orbit coupling, which would split Au 5d.", "The remaining notes are on the crystal's structure and ground state.", "With spin–orbit coupling a gap in r²SCAN+U is usually too narrow, so it needn't be nearer the real one than the gap without.", "r²SCAN+U can choose the wrong magnetic order, or give one to a crystal that really has none."], "caution": "The crystal's structure or ground state is in some doubt; see the notes after the results.", "values": {"filled_shells": {"K 3p": {"electrons_per_atom": 6.0, "centre_eV": -12.3, "lower_mark_eV": -12.4, "upper_mark_eV": -12.2}, "Au 5d": {"electrons_per_atom": 8.6, "centre_eV": -4.08, "lower_mark_eV": -6.2, "upper_mark_eV": -0.9}, "Pu 6d": {"electrons_per_atom": 1.7, "centre_eV": -3.86, "lower_mark_eV": -5.6, "upper_mark_eV": -2.2}, "Pu 5f": {"electrons_per_atom": 4.8, "centre_eV": -2.52, "lower_mark_eV": -4.1, "upper_mark_eV": -1.2}, "O 2p": {"electrons_per_atom": 4.6, "centre_eV": -2.77, "lower_mark_eV": -5.3, "upper_mark_eV": -0.6}}, "shares_within_0.3_eV_of_the_valence_band_top_percent": {"O 2p": 71, "Au 5d": 20, "Pu 5f": 5, "the rest": 4}, "shares_within_0.3_eV_of_the_conduction_band_bottom_percent": {"Pu 5f": 62, "O 2p": 23, "Au 5d": 8, "the rest": 7}, "shares_of_the_highest_filled_state_percent": {"O 2p": 72, "Au 5d": 26, "the rest": 1}, "shares_of_the_lowest_empty_state_percent": {"Pu 5f": 60, "O 2p": 23, "Au 5d": 11, "the rest": 7}}, "structure": {"cell": {"a": 5.729, "c": 9.432}, "sites": [["K", "4d", 0, 0.5, 0.25], ["Au", "2a", 0, 0, 0], ["Pu", "2b", 0, 0, 0.5], ["O", "4e", 0, 0, 0.3061], ["O", "8h", 0.2429, 0.2429, 0]], "relaxed_in": "r²SCAN+U (U = 1 eV on Pu)", "starting_structure": "a calculated one from the Alexandria database"}, "ground_state": {"method": "r²SCAN+U", "program": "dft", "energy_above_hull_meV_per_atom": 61, "magnetic_order": "antiferromagnetic"}, "notes_on_the_results": {"notes": ["The highest energy at which K 3p holds most of the states is −12.22 eV, and the next band begins 5.05 eV above that.", "The remaining notes are on the crystal's structure and ground state.", "The ground state's moments on plutonium are the spins alone, without the orbital moments that spin–orbit coupling brings. The real moments on plutonium, and their order, may be quite different, or they may vanish.", "The electrons with a U may settle in several states, and this is the lowest that a search found in this cell."]}, "run_times": {"this_property": ["r²SCAN+U single point with density of states (20 atoms, 6×6×6 k-mesh, 12×12×12 k-mesh for the density of states, spin-polarised): 5.2 min on 16 vCPUs (Intel Xeon)."]}}